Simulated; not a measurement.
{"formula": "CdZn3S4", "space_group": "P-43m", "property": "point defect", "of": {"defect": "Li on Zn's site"}, "method": {"name": "r²SCAN supercell at one k-point, searched from several starting structures in PBEsol, corrected for its size, and set against HSE06's band edges", "program": "VASP 6.6.1, with our DFT code for the band edges and the permittivity, and pydefect 0.10.1 for the correction", "known_error": "Twenty-four acceptors' levels were 0.26 eV from measured ones on average, and mostly too deep, and localised holes were up to 0.8 eV too deep; formation energies were 0.5 eV off for Schottky and Frenkel pairs, nearly all in halides, and a like calculation of neutral oxygen vacancies was 0.8 eV off."}, "notes": ["Charges from +1 to −1 were calculated, in a supercell of 48 atoms whose images lie 9.5 Å apart. There, at one mean-value k-point, away from Γ, VASP relaxed nine defect structures with PBEsol, and then, with r²SCAN, the best at each charge that the defect held. A relaxation stops, often at its first step in the second functional, once it is predicted to gain under 4 meV more in the first or 8 meV in the second, and that gain is counted. One that runs out of steps may have up to 50 meV left. The size correction (after Kumagai and Oba) uses a static permittivity of 8.8.", "The remaining notes are on the crystal's structure and ground state.", "The gap in r²SCAN is typically 20 to 30% too narrow, by our tests."], "caution": "Some of these results are doubtful; see the notes after them.", "structure": {"cell": {"a": 5.511}, "sites": [["Cd", "1a", 0, 0, 0], ["Zn", "3c", 0, 0.5, 0.5], ["S", "4e", 0.2625, 0.2625, 0.2625]], "relaxed_in": "r²SCAN", "starting_structure": "a calculated one from the Materials Project"}, "values": {"host_band_gap_eV": 2.94, "stable_charges": [0, -1], "further_charges_may_be_stable": true, "transition_levels": [{"charges": "0/-1", "above_valence_band_eV": 0.26, "below_conduction_band_eV": 2.68}], "formation_energy_with_fermi_level_at_valence_band_top_eV": {"+1": 1.38, "0": 1.21, "-1": 1.47}, "formation_energy_with_fermi_level_in_mid_gap_eV": 0.0, "growth_for_these_energies": {"favours_the_defect": "most", "chemical_potentials_from_elements_at_0_K_eV": {"Li": -2.27, "Zn": -1.96}, "in_equilibrium_with": ["the phases into which the crystal would decompose, in its place", "elemental S", "solid ZnS from the Materials Project", "solid Li₂S from the Materials Project"]}, "unpaired_electrons": {"0": 1, "-1": 0}}, "ground_state": {"method": "r²SCAN", "program": "our DFT code", "energy_above_hull_meV_per_atom": 18, "magnetic_order": "none"}, "notes_on_the_results": {"notes": ["Aligned by the mean electrostatic potential, HSE06's valence-band top lies 0.44 eV below r²SCAN's, and its conduction-band bottom 0.20 eV above r²SCAN's, whose gap is 2.30 eV with the supercell's settings. Unless it is said below, a deep level stays put while those edges move, so its depth changes by that edge's shift.", "At the level (0/−1) the hole is localised on a single S (one with 1 Cd, 1 Li and 2 Zn neighbours). Its energy is taken from the orbital that it empties, in the distorted cell with that orbital filled, since r²SCAN would spread it out, and moves with the valence-band top from r²SCAN to HSE06. In our tests holes that spread this far over their neighbours came out 0.2 to 0.3 eV too deep in a cell of the usual size. So this acceptor may really be shallow. It isn't known whether the defect can turn positive, since no starting structure put a second hole into the first one's distortion.", "At a charge of −1, it has 4 S at 2.40 Å, where Zn had 4 S at 2.35 Å. At a charge of 0 the defect has the localised hole. 44% of its orbital is on one S, with 17% in all on two more S nearby. The first S's 2 bonds to Zn, of 2.30 Å, lengthen by 0.04 Å, its bond to Li, of 2.40 Å, lengthens by 0.30 Å, and its bond to Cd, of 2.47 Å, lengthens by 0.07 Å. The S moves 0.21 Å relative to those neighbours.", "At a charge of +1 it or the atoms near it can rearrange, but the best such structure that was found misses being stable by 0.17 eV where it comes nearest: it has 4 S at 2.27 to 2.42 Å, where Zn had 4 S at 2.35 Å, and lies 0.5 Å off the site, and 2 S atoms have moved 0.8 Å off their sites, and two S have formed a bond of 2.14 Å.", "These energies put the crystal 18 meV per atom above its competing phases of other formulas, which is within the functional's error, so it is taken as level with them, which narrows the chemical potentials' range or fixes them.", "The following capture's numbers are only for information, and aren't settled, since the carrier is loosely trapped, and in GaN such a one's emission came out 0.8 eV too low. At a charge of 0 the defect can capture an electron from the conduction-band bottom, which frees 2.68 eV. The atoms then move, by 2.6 amu^½ Å in mass-weighted distance, and give 0.37 eV to phonons, so the emission peaks at 2.30 eV. Of that relaxation, 0.13 eV is the correction for the cell's size, mostly for the ions' polarisation beyond it. The motion and its forces are only those within the cell. By the forces that set off that motion, the phonons' mean energy is 30 meV, and so the Huang–Rhys factor is 13. That makes the band 0.25 eV wide at half its height in the cold, and 0.34 eV at 300 K. The two states' parabolas cross 3.6 eV up, which is the classical barrier to capture without light. Any error in HSE06's gap passes into these energies.", "With the Fermi level less than 1.47 eV below the conduction-band bottom its energy is below zero, so it would form until it had pushed the Fermi level back.", "Only the nearest neighbours are listed, so longer bonds may be left out. HSE06 often makes so wide a gap too narrow, by a few tenths of an eV or, in the widest, by over 2 eV, so levels may lie further from one edge or both than is given, and one just inside the true gap may be missed. The edges' error also passes into the formation energies of charged states, and of those with a shallow or localised carrier."]}, "run_times": {"this_property": ["Our DFT code, r²SCAN single point (8 atoms, 54 k-points): 9 s on 4 vCPUs (Intel Xeon).", "Our DFT code, HSE06 single point with band energies (8 atoms, 54 k-points, bands at 1 k-point): 18 s on 16 vCPUs (AMD EPYC).", "Our DFT code, r²SCAN single point with band energies (8 atoms, 108 k-points, bands at 4 k-points): 9 s on 4 vCPUs (AMD EPYC).", "Our DFT code, r²SCAN DFPT Γ-point phonons, permittivity and Born charges with their ground state (8 atoms, 5×5×5 k-mesh, further k-points of its own for the field's response): 16 s on 16 vCPUs (AMD EPYC).", "pydefect, finite-size charge corrections, 14 runs: 2 to 3 s each on 4 vCPUs (AMD EPYC), summing to 32 s.", "Its runs, timed or not, include those on the perfect crystal, and any on an element, but not those behind its hull of competing phases."]}}